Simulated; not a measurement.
{"material": "amorphous SiO₂/largely crystalline HfO₂ with an oxide layer of 75% In and 25% Mg", "family": "dipole layers between amorphous silica and largely crystalline hafnia", "design": {"dopant": "Mg", "codopant": "In", "share": 75}, "added_cations_1e14_per_cm2": {"In": 5.44, "Mg": 1.81}, "method": "Learned potentials made this structure. NEP89 quenched the two films, and PET-MAD relaxed them, and then, with every mass set to 25 u, melted the middle of the stack at 5000 K, held it at 3200 K for 4.5 ps, cooled it to 1400 K in 9 ps and then to 100 K, and relaxed it. r²SCAN at 500 eV (PAW, Γ point, dipole correction) then relaxed it for up to 12 steps, towards 0.12 eV/Å. Atoms tagged 0 stayed where the potentials put them, and those tagged 2 moved as one body. The undoped stacks' and crystalline oxides' values were calculated beforehand in the DFT code, with the same PAW files. A threshold shift is the vacuum step of a blank, which is the same stack with a layer of HfO₂, less this stack's.", "check_against_measurements": "This method missed its check: for six elements, differences between mean shifts were 0.32 V off, where 0.25 was allowed and predicting no change gives 0.44. That supports a large change's direction, and not its size. The other quantities are unchecked. No measured shift was compared for In.", "limits": "There is no silicon channel, gate metal or fixed charge, and the layer was put at the interface by hand. The potentials have no explicit long-range electrostatics. PET-MAD's energies favour large dipoles more than r²SCAN's do, so it probably exaggerates differences between layers. The slab's free faces can set its gap. The melt's height is fixed by an assumed volume for each oxide, which the added thickness mostly repeats.", "note": "This is one small glass. Its step scatters from glass to glass by 0.6 to 1.2 V, depending on the layer, so only the mean of many is a prediction. A state's shares are as the DFT code divides it among the atoms, and another division would give other shares.", "zero_of_the_shifts": "The blank only adds HfO₂ to HfO₂, which should shift nothing, yet its vacuum step lies 0.26 ± 0.05 V from that of the stack with no layer, for an unknown cause. So the zero of these shifts is unsure by about that much, and those from the blank were mostly more negative than the measured ones.", "threshold_shift_of_all_cells_V": {"mean": -0.276, "standard_error": 0.065, "cells": 128, "mean_from_the_stack_with_no_layer": -0.012}, "r2SCAN": {"vacuum_step_hafnia_less_silica_eV": -0.579, "slab_gap_eV": 3.147, "highest_filled_state_shares": {"Si": 0.0, "O": 0.95, "Hf": 0.04, "Mg": 0.0, "In": 0.01}, "lowest_empty_state_shares": {"Si": 0.03, "O": 0.57, "Hf": 0.06, "Mg": 0.01, "In": 0.33}, "threshold_shift_V": -0.964, "largest_force_left_eV_per_angstrom": 1.327, "dopants": {"In": {"effective_coordination_number": 4.6, "oxygen_bond_angstrom": 2.113, "share_of_its_oxygens_on_Si": 0.38, "share_of_its_oxygens_on_Hf": 0.73}, "Mg": {"effective_coordination_number": 4.4, "oxygen_bond_angstrom": 2.011, "share_of_its_oxygens_on_Si": 0.7, "share_of_its_oxygens_on_Hf": 0.5}}, "Si_O_Si_bridges": 40, "oxygens_on_one_Si": 16, "O_O_bonds": 0}, "structure_from_the_learned_potentials": {"cell_angstrom": [10.5, 10.5, 28.0], "elements": "Si O Si Si Si O O O O Si O O Si O O O O O Si O O Si O O Si Si O Si O Si O O O O Si O O Si O Si O O O Si Si O Si Si Si O Si O O O Si O O O O O O O O Si O O O O O Si O O Hf O Hf O O O O O O Hf O O O Hf Hf O Hf O O Hf Hf Hf O O Hf O Hf O O Hf Hf Hf O Hf O O O Hf O O Hf Hf Hf O O O O O O Hf O O Hf O O O O O O O O O O Hf O O Hf Hf O O O O Mg In Mg O O O In In O O In In O O O In O O O", "tags": "0000100111000100000111001101100111011011100001101100001110011011110010002212121222122121222221112111211221222211221221211221112222211111121111111111111111111111111", "positions_angstrom": [[8.664, 9.329, 6.039], [10.185, 8.838, 5.978], [7.684, 6.596, 5.892], [7.259, 2.282, 8.318], [6.677, 8.963, 10.985], [2.057, 10.131, 5.96], [5.978, 1.662, 7.524], [2.249, 5.506, 10.393], [3.862, 6.851, 11.927], [2.782, 2.371, 8.912], [9.453, 3.037, 5.045], [3.985, 9.291, 7.435], [4.941, 5.082, 6.065], [9.982, 9.994, 9.707], [10.035, 4.465, 7.294], [1.264, 8.725, 8.024], [8.048, 9.364, 7.559], [1.68, 3.224, 8.091], [7.469, 8.053, 8.358], [6.214, 10.475, 17.305], [3.506, 7.424, 9.278], [3.4, 2.394, 11.905], [6.226, 5.941, 5.549], [8.746, 0.332, 5.429], [5.186, 4.333, 8.963], [3.608, 6.324, 10.453], [8.416, 2.32, 7.203], [8.904, 0.468, 10.444], [4.199, 3.136, 8.856], [5.539, 1.998, 5.978], [4.389, 0.881, 5.708], [0.294, 5.743, 12.212], [0.404, 7.52, 10.224], [7.941, 1.509, 9.565], [3.386, 0.126, 6.749], [2.512, 2.19, 10.503], [0.07, 4.953, 9.594], [2.026, 5.938, 5.913], [7.663, 10.224, 11.211], [4.731, 3.298, 15.873], [6.694, 3.64, 9.127], [6.88, 1.986, 5.056], [7.811, 8.13, 5.291], [4.512, 8.522, 8.736], [0.859, 4.606, 8.208], [9.661, 1.44, 11.487], [9.22, 1.818, 13.031], [1.22, 8.806, 6.402], [0.689, 5.98, 10.692], [4.893, 5.31, 10.23], [9.922, 4.499, 5.665], [8.8, 5.603, 5.27], [1.813, 5.718, 7.513], [5.887, 7.891, 8.218], [5.528, 8.232, 13.904], [9.879, 3.222, 13.582], [3.974, 1.915, 15.703], [4.932, 5.23, 7.669], [3.539, 5.602, 5.447], [2.049, 9.581, 10.421], [4.908, 2.875, 11.615], [0.9, 5.006, 5.149], [5.146, 9.284, 10.202], [0.814, 8.966, 9.593], [7.608, 8.059, 9.974], [4.163, 9.181, 13.753], [4.967, 3.49, 5.754], [1.839, 7.519, 5.66], [3.242, 0.984, 12.708], [8.409, 1.913, 5.631], [7.998, 6.759, 7.506], [3.024, 1.074, 7.993], [6.333, 5.194, 21.429], [7.445, 3.444, 21.139], [4.736, 10.408, 18.739], [10.166, 10.441, 20.941], [3.374, 7.041, 17.21], [7.775, 1.695, 22.953], [0.836, 8.752, 19.31], [4.966, 1.691, 22.905], [10.165, 3.437, 20.937], [3.669, 10.441, 22.528], [9.094, 8.47, 15.714], [2.197, 10.44, 21.136], [7.446, 10.446, 21.139], [2.146, 8.644, 17.591], [1.081, 1.691, 21.418], [0.844, 5.076, 19.266], [1.083, 8.691, 21.42], [2.525, 8.692, 22.95], [2.524, 1.694, 22.944], [8.921, 3.441, 22.526], [1.083, 5.19, 21.419], [10.11, 3.423, 18.766], [6.749, 4.829, 12.314], [6.053, 3.249, 16.937], [6.334, 8.695, 21.427], [6.402, 8.813, 15.09], [2.142, 5.307, 17.554], [1.13, 3.416, 17.322], [4.917, 10.444, 20.945], [7.379, 5.063, 17.382], [4.893, 5.109, 12.91], [8.92, 10.443, 22.528], [7.777, 5.192, 22.955], [2.075, 1.569, 17.284], [10.219, 1.692, 22.897], [4.967, 5.193, 22.903], [2.195, 6.941, 21.137], [6.331, 1.694, 21.428], [3.332, 10.222, 17.014], [3.728, 4.248, 16.705], [3.669, 6.94, 22.529], [3.667, 3.441, 22.528], [9.884, 10.408, 18.887], [10.164, 6.94, 20.937], [4.967, 8.691, 22.9], [6.516, 6.984, 17.32], [2.524, 5.191, 22.949], [0.783, 10.402, 17.445], [8.579, 3.28, 17.32], [8.923, 6.942, 22.528], [7.777, 8.698, 22.954], [8.774, 0.293, 16.908], [4.828, 7.009, 18.756], [6.092, 5.144, 19.121], [4.916, 6.942, 20.944], [10.219, 5.189, 22.894], [4.916, 3.441, 20.945], [2.196, 3.443, 21.132], [10.219, 8.686, 22.896], [8.789, 1.61, 19.201], [8.734, 8.741, 18.531], [6.012, 8.711, 19.278], [6.092, 1.669, 19.29], [7.38, 8.814, 16.861], [0.782, 6.929, 17.373], [7.445, 6.945, 21.144], [10.379, 10.274, 15.538], [7.417, 1.654, 17.741], [3.604, 1.739, 18.614], [6.276, 8.386, 12.403], [8.854, 5.333, 18.626], [0.834, 1.695, 19.205], [6.774, 3.048, 11.366], [1.094, 4.356, 13.542], [3.288, 0.3, 14.845], [1.245, 5.442, 15.23], [7.663, 2.338, 12.964], [2.929, 3.752, 12.78], [3.422, 9.525, 11.878], [4.62, 3.541, 18.887], [5.254, 6.644, 14.069], [3.547, 8.726, 19.074], [7.808, 4.212, 14.017], [9.907, 7.058, 18.923], [5.383, 3.947, 14.521], [8.243, 5.432, 15.529], [3.483, 5.327, 19.071], [10.483, 7.018, 15.404], [9.479, 0.547, 13.938], [1.248, 8.775, 15.403], [1.45, 1.083, 15.356]]}, "structure_after_r2SCAN": {"cell_angstrom": [10.5, 10.5, 28.0], "elements": "Si O Si Si Si O O O O Si O O Si O O O O O Si O O Si O O Si Si O Si O Si O O O O Si O O Si O Si O O O Si Si O Si Si Si O Si O O O Si O O O O O O O O Si O O O O O Si O O Hf O Hf O O O O O O Hf O O O Hf Hf O Hf O O Hf Hf Hf O O Hf O Hf O O Hf Hf Hf O Hf O O O Hf O O Hf Hf Hf O O O O O O Hf O O Hf O O O O O O O O O O Hf O O Hf Hf O O O O Mg In Mg O O O In In O O In In O O O In O O O", "tags": "0000100111000100000111001101100111011011100001101100001110011011110010002212121222122121222221112111211221222211221221211221112222211111121111111111111111111111111", "positions_angstrom": [[8.664, 9.329, 6.039], [10.185, 8.838, 5.978], [7.684, 6.596, 5.892], [7.259, 2.282, 8.318], [6.639, 8.949, 10.869], [2.057, 10.131, 5.96], [5.978, 1.662, 7.524], [2.255, 5.459, 10.41], [3.644, 7.147, 11.782], [2.817, 2.38, 8.9], [9.453, 3.037, 5.045], [3.985, 9.291, 7.435], [4.941, 5.082, 6.065], [9.905, 9.853, 9.549], [10.035, 4.465, 7.294], [1.264, 8.725, 8.024], [8.048, 9.364, 7.559], [1.68, 3.224, 8.091], [7.469, 8.053, 8.358], [6.864, 10.481, 16.74], [3.491, 7.374, 9.143], [3.741, 2.167, 11.778], [6.226, 5.941, 5.549], [8.746, 0.332, 5.429], [5.206, 4.371, 8.989], [3.549, 6.392, 10.405], [8.416, 2.32, 7.203], [8.916, 0.359, 10.332], [4.189, 3.177, 8.82], [5.539, 1.998, 5.978], [4.389, 0.881, 5.708], [0.348, 5.628, 12.246], [0.352, 7.41, 10.172], [7.95, 1.54, 9.572], [3.386, 0.126, 6.749], [2.669, 2.098, 10.489], [0.076, 4.862, 9.616], [2.026, 5.938, 5.913], [7.64, 10.222, 11.106], [5.394, 3.214, 15.476], [6.719, 3.671, 9.064], [6.88, 1.986, 5.056], [7.811, 8.13, 5.291], [4.512, 8.522, 8.736], [0.859, 4.606, 8.208], [9.861, 1.291, 11.244], [9.543, 1.744, 12.788], [1.22, 8.806, 6.402], [0.684, 5.907, 10.698], [4.869, 5.338, 10.29], [9.922, 4.499, 5.665], [8.8, 5.603, 5.27], [1.813, 5.718, 7.513], [5.887, 7.891, 8.218], [5.708, 8.015, 13.75], [10.351, 3.101, 13.224], [4.585, 1.854, 15.399], [4.932, 5.23, 7.669], [3.539, 5.602, 5.447], [1.93, 9.471, 10.515], [5.234, 2.698, 11.39], [0.9, 5.006, 5.149], [5.193, 9.293, 10.084], [0.772, 8.884, 9.585], [7.658, 8.025, 9.947], [4.324, 8.914, 13.837], [4.967, 3.49, 5.754], [1.839, 7.519, 5.66], [3.634, 0.792, 12.589], [8.409, 1.913, 5.631], [7.998, 6.759, 7.506], [3.024, 1.074, 7.993], [7.101, 5.065, 20.929], [8.212, 3.315, 20.639], [5.486, 10.346, 18.256], [10.934, 10.312, 20.441], [4.116, 6.995, 16.784], [8.543, 1.566, 22.453], [1.543, 8.628, 18.875], [5.734, 1.562, 22.405], [10.933, 3.308, 20.437], [4.436, 10.312, 22.028], [9.704, 8.386, 15.308], [2.964, 10.311, 20.636], [8.214, 10.317, 20.64], [2.935, 8.522, 17.375], [1.849, 1.562, 20.918], [1.555, 5.012, 18.704], [1.851, 8.562, 20.921], [3.292, 8.563, 22.451], [3.292, 1.565, 22.444], [9.688, 3.312, 22.026], [1.851, 5.061, 20.919], [10.807, 3.309, 18.24], [7.168, 4.7, 11.865], [6.681, 3.186, 16.557], [7.102, 8.566, 20.927], [6.79, 8.524, 14.819], [2.823, 5.236, 16.97], [1.831, 3.29, 16.824], [5.685, 10.315, 20.445], [8.093, 4.946, 16.899], [5.336, 4.777, 12.626], [9.688, 10.314, 22.028], [8.545, 5.063, 22.455], [2.724, 1.421, 16.863], [10.986, 1.563, 22.398], [5.735, 5.064, 22.404], [2.963, 6.812, 20.637], [7.098, 1.565, 20.928], [4.01, 10.1, 16.668], [4.375, 4.3, 16.043], [4.437, 6.811, 22.029], [4.434, 3.312, 22.028], [10.576, 10.254, 18.371], [10.931, 6.811, 20.437], [5.735, 8.562, 22.401], [7.22, 6.777, 16.859], [3.292, 5.062, 22.45], [1.445, 10.056, 16.862], [9.289, 3.16, 16.755], [9.691, 6.812, 22.029], [8.545, 8.568, 22.455], [9.419, 0.135, 16.51], [5.583, 6.838, 18.25], [6.834, 5.008, 18.646], [5.684, 6.812, 20.444], [10.986, 5.06, 22.394], [5.684, 3.312, 20.446], [2.964, 3.314, 20.633], [10.987, 8.557, 22.397], [9.533, 1.535, 18.696], [9.474, 8.546, 18.068], [6.805, 8.646, 18.547], [6.814, 1.522, 18.798], [7.96, 8.732, 16.514], [1.505, 6.97, 16.773], [8.213, 6.816, 20.644], [11.011, 10.052, 14.96], [8.139, 1.559, 17.251], [4.279, 1.65, 18.151], [6.318, 8.349, 12.26], [9.569, 5.17, 18.141], [1.542, 1.478, 18.619], [7.118, 2.795, 11.155], [1.562, 4.176, 13.331], [3.994, 0.245, 14.574], [1.871, 5.384, 14.877], [8.046, 2.332, 12.795], [3.393, 3.591, 12.643], [2.802, 9.061, 12.36], [5.302, 3.423, 18.436], [5.482, 6.398, 13.694], [4.342, 8.598, 18.796], [8.491, 4.373, 13.44], [10.67, 6.891, 18.419], [6.126, 3.719, 14.11], [9.084, 5.45, 15.037], [4.202, 5.186, 18.499], [10.959, 6.883, 14.81], [9.821, 0.508, 13.714], [1.399, 8.628, 13.779], [2.068, 0.886, 14.915]]}, "run_times": ["melt and quench of 2 cells with the learned potential PET-MAD, 64 runs (163 atoms): 2,043 to 5,865 s each on 4 vCPUs (AMD EPYC, Intel Xeon).", "r²SCAN relaxation, 128 runs (163 atoms): 87 to 713 s each on 16 vCPUs (AMD EPYC, Intel Xeon).", "HSE06 single point, 4 runs (163 atoms): 634 to 851 s each on 16 vCPUs (AMD EPYC, Intel Xeon)."]}